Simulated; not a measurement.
{"formula": "CoNi3", "space_group": "Pm-3m", "property": "magnetic ground state among collinear orders", "method": {"name": "r²SCAN", "program": "dft", "known_error": "On metals of V to Ni other than oxides and halides in our tests, it told rightly whether a magnet has a net moment or is an antiferromagnet in 82 of 96, made strong magnets' net moments 14% too large on average, and gave moments to 13 of 22 that have no magnetic order. Its competing phases and elements may have used any of our builds. Put on one zero, their energies agreed within 0.13 meV per atom in nine of ten, but about one magnetic run in fifty ended in another state."}, "notes": ["The moments are spins alone, and a site's is that within a sphere whose radius is about 0.4 of its atom's shortest bond.", "Moments that are too large can reverse the polarisation's sign, as they do in iron.", "r²SCAN puts the magnetic metals Cr, Fe and Co too low in energy beside many of their compounds, so one that has been made can seem unstable, most of all where that element is among its competing phases.", "In our tests r²SCAN made most magnetic metals' net moments too large, a few by over half. A weak moment can be several times too large, and even a large one may not be real."], "caution": "Some of these results are doubtful; see the notes after them.", "values": {"magnetic_order": "ferromagnetic", "kind_of_order_is_decided_in_this_method": true, "net_moment_μB_per_formula_unit": 4.18, "magnetisation_T": 1.14, "site_moments_μB": {"Co": 2.08, "Ni": 0.79}, "spin_polarisation_at_fermi_level_percent": -80, "list_of_orders": [{"order": "parallel spins", "energy_meV_per_magnetic_atom": 0}, {"order": "spins opposed in 1/4 of the Co–Ni pairs at 2.47 Å, half of the Co–Co pairs at 3.49 Å and half of the Ni–Ni pairs at 3.49 Å (0.6 μB on Ni)", "energy_meV_per_magnetic_atom": 69}, {"order": "spins opposed in none of the Co–Ni pairs at 2.47 Å, 1/3 of the Co–Co pairs at 3.49 Å and 1/3 of the Ni–Ni pairs at 3.49 Å (0.7 μB on only 1/3 of the Ni)", "energy_meV_per_magnetic_atom": 88}]}, "measured": ["Measured on Ni3Co (Fm-3m): ordered moment 1.9 μB (for Co, neutron diffraction).", "Measured on CoNi3 (alloy, Fm-3m): ordered moment 0.65 μB (for Ni, neutron diffuse scattering).", "Measured on CoNi3 (alloy, Fm-3m): ordered moment 1.9 μB (for Co, neutron diffuse scattering).", "Measured on Ni3Co (Fm-3m): ordered moment 0.6 μB (for Ni, neutron diffraction).", "Measured on Co0.25Ni0.75 (alloy, fcc, Fm-3m): saturation moment per atom 0.876 μB (298 K).", "Measured on Ni3Co (Fm-3m): saturation moment per atom 0.9 μB (extrapolated to 0 K and infinite field, magnetic induction).", "Measured on CoNi3 (alloy, Fm-3m): saturation moment per atom 0.9625 μB (magnetic induction).", "Measured on Co0.25Ni0.75 (alloy, Fm-3m): saturation moment per atom 0.89 μB."], "structure": {"cell": {"a": 3.492}, "sites": [["Co", "1a", 0, 0, 0], ["Ni", "3c", 0, 0.5, 0.5]], "relaxed_in": "r²SCAN", "starting_structure": "a calculated one from the Materials Project"}, "ground_state": {"method": "r²SCAN", "program": "dft", "energy_above_hull_meV_per_atom": 29}, "notes_on_the_results": {"notes": ["By their coarse meshes of k-points, the list's energies can be several meV off.", "The polarisation is averaged over about 0.1 eV, and is negative since it favours the minority spin.", "Another structure of this formula, one built by analogy with a form of CoPt₃, in space group R-3m, lies 13 meV per atom below the crystal.", "This is the lowest state found from ten collinear starts. The list's distances and energies, per Co or Ni atom, are from rougher runs with fewer k-points, on the structure relaxed from parallel spins. With the two compared states relaxed and with the full k-points, the best other state of short period (spins opposed in 1/3 of the Co–Ni pairs at 2.47 Å, 1/3 of Co–Co at 3.49 Å and 1/9 of Ni–Ni at 3.49 Å) lies 70 meV per Co or Ni atom higher. An order that turns over less often, as with two layers up and two down, or unevenly, as with one spin in four, lies closer to parallel spins, at +65 meV per Co or Ni atom with the full k-points, but isn't counted as the best other state. The list leaves out further states, from +88 up."]}}